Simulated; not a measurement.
{"formula": "Bi2MgSe4", "space_group": "R-3m", "property": "effective masses", "method": {"name": "r²SCAN+rVV10 without spin–orbit coupling or phonons, as the bare bands' conductivity masses, averaged over each edge's carriers at 300 K", "program": "The DFT code and BoltzTraP2 26.3.1", "known_error": "In our tests on two lead chalcogenides, of whose gaps spin–orbit coupling takes much, masses without it were about four times the measured ones or more."}, "notes": ["A carrier's mass is the harmonic mean over directions.", "The distance to the next band is the least at one k-point, among the states within 0.1 eV of the edge.", "The remaining notes are on the crystal's structure and ground state.", "The ground state's two gaps alone don't show whether spin–orbit coupling has inverted the bands.", "Without spin–orbit coupling, the gap in r²SCAN+rVV10 of a compound of Pb, Bi or Po can be far wider than the real one, as it is in PbTe and Bi₂Te₃.", "With spin–orbit coupling a gap in r²SCAN+rVV10 is usually too narrow, unless the bands are inverted, so it needn't be nearer the real one than the gap without."], "caution": "Some of these results are doubtful; see the notes after them.", "values": {"electron_mass_mₑ": 0.21, "electron_masses_by_direction_mₑ": {"in the ab plane": 0.15, "along c": 0.9}, "electron_density_of_states_mass_mₑ": 0.25, "effective_density_of_conduction_states_at_300_K_per_cm3": 3.1e+18, "conduction_bottom_at": "Γ", "distance_to_the_next_conduction_band_eV": 0.55, "hole_mass_mₑ": 0.54, "hole_masses_by_direction_mₑ": {"in the ab plane": 0.61, "along c": 0.44}, "hole_density_of_states_mass_mₑ": 0.52, "effective_density_of_valence_states_at_300_K_per_cm3": 9.3e+18, "valence_top_at": "Γ", "distance_to_the_next_valence_band_eV": 0.77}, "structure": {"cell": {"a": 4.072, "c": 39.001}, "sites": [["Mg", "3a", 0, 0, 0], ["Bi", "6c", 0, 0, 0.4226], ["Se", "6c", 0, 0, 0.1296], ["Se", "6c", 0, 0, 0.2958]], "relaxed_in": "r²SCAN+rVV10", "starting_structure": "a guess, made by putting other elements into a known structure and scaling its cell"}, "ground_state": {"method": "r²SCAN+rVV10", "program": "dft", "energy_above_hull_meV_per_atom": 12, "magnetic_order": "none"}, "notes_on_the_results": {"notes": ["Spin–orbit coupling, which is left out, takes much of HSE06's gap, so the real masses may be far from these, and even several times lighter.", "Spin–orbit coupling may invert these bands, which would make these masses false."]}, "run_times": {"this_property": ["r²SCAN+rVV10 single point with band energies, 4 runs (7 atoms, 64 k-points): from 9 s (bands at 53 k-points) to 19 s (bands at 91 k-points) on 4 vCPUs (AMD EPYC), summing to 51 s.", "r²SCAN+rVV10 single point with band energies, 2 runs (7 atoms, 64 k-points, bands at 320 k-points): 8 to 12 s each on 16 vCPUs (AMD EPYC).", "BoltzTraP2, band interpolation and Boltzmann transport (7 atoms, 3 bands, 245 irreducible k-points): 14 s on 4 vCPUs (AMD EPYC).", "Together these used 9.7 vCPU-minutes."]}}